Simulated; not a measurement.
{"formula": "SrIrO4", "space_group": "C2/c", "property": "a calculation that gave no result", "of": {"calculation": "a search for hops in a learned potential", "settings": {"ion": "O", "by": "interstitial"}}, "method": {"name": "a search for hops in a learned potential, for the crystal as relaxed in r²SCAN", "program": "UPET 0.3.1, and the DFT code"}, "notes": ["The remaining notes are on the crystal's structure and ground state.", "The magnetic orders were compared without spin–orbit coupling, which is strong on Ir, and can change which is lowest.", "r²SCAN can choose the wrong magnetic order, or give one to a crystal that really has none."], "caution": "The crystal's structure or ground state is in some doubt; see the notes after the results.", "structure": {"cell": {"a": 5.438, "b": 13.1, "c": 5.071, "beta": 91.57}, "sites": [["Sr", "4e", 0, 0.1659, 0.25], ["Ir", "4e", 0, 0.4326, 0.25], ["O", "8f", 0.1864, 0.4551, 0.5762], ["O", "8f", 0.2239, 0.3346, 0.1533]], "relaxed_in": "r²SCAN", "starting_structure": "a calculated one from the Alexandria database"}, "ground_state": {"method": "r²SCAN", "program": "dft", "energy_above_hull_meV_per_atom": 22, "magnetic_order": "antiferromagnetic"}, "notes_on_the_results": {"notes": ["No barrier is given for interstitial O, since the search in the learned potential failed to reach the saddle of a hop that may decide the barrier. So DFT had no sound path to calculate. The search ran in the learned potential PET-OMat, in a supercell of 72 atoms that repeats every 10.5 Å, with the crystal's lattice held. The interstitial and its saddles were then relaxed again in a cell of 288 atoms (16.3 Å), whose energies are given. The potential has no notion of charge. In PET-OMat the perfect supercell is slightly unstable: relaxed from small random shifts, its atoms end up to 0.54 Å from their sites, and its energy falls by 4.8 meV per atom, or 0.34 eV in all. The hops are those of the distorted supercell, with one of each kind standing for the rest. The interstitial can rest in several forms. Form A is at (0.30, 0.31, 0.21), with 1 O at 1.40 Å. Form B, which is 0.16 eV higher, is at (0.33, 0.27, 0.34), with 1 O at 1.41 Å. Form C, which is 0.19 eV higher, is at (0.06, 0.69, 0.43), with 1 O at 1.40 Å. Form D, which is 0.38 eV higher, is at (0.16, 0.63, 0.01), with 1 Ir at 1.99 Å and 1 O at 1.44 Å. Energies are counted from the interstitial's lowest form. The interstitial's lowest hops are one from form B to form C, of 1.64 Å, with its saddle at 0.65 eV in the smaller cell; one from form A to form C, of 1.45 Å, at 0.92 eV; one from form B to form D, in which 2 atoms move together, by 2.85 and 1.91 Å, at 1.43 eV in the smaller cell; one from form C to form D, in which 2 atoms move, but not in step, by 2.25 and 1.91 Å, at 1.51 eV; one from form C to form C, of 2.63 Å, at 1.52 eV. A saddle that is given only for the smaller cell couldn't be followed into the larger. Of 40 candidate hops, 7 were followed to a saddle. As the potential relaxes them, without DFT, the hops that it followed to a saddle cross the crystal along [101] at 1.51 eV, which is at best an upper limit. That figure doesn't count as a value. Halfway along, and roughly relaxed by the potential in the smaller cell, 3 hops whose saddles weren't reached lie at 0.28 eV, 0.35 eV and 0.60 eV. The search broke down there, so that is no result. Every barrier, place, length and energy here, but the perfect crystal's, comes from structures that the learned potential relaxed and DFT didn't. Fixed settings of the search for hops, unless a run says otherwise: BFGS relaxes the defect's forms to 0.015 eV/Å or for 150 steps, whichever comes first. Each hop is first relaxed halfway along, in up to 5 of the roomiest ways past the atoms in between. Only hops that may bear on a barrier, and a few more, get a band, by one of those ways. Another way gets one only if its middle lies below that band's top, so a lower way can be missed. A band starts with 5 to 9 images between its ends, and has springs of 1 eV/Å² and the improved tangent. FIRE moves it to 0.3 eV/Å or for 25 steps, and then, with its top image climbing and looser limits for the others, to 0.04 eV/Å or for 80 steps. A band that passes a resting place is split there. A top image that hasn't settled is then moved on its own, by BFGS. A hop is given up if its ends relax to other places, if over 0.12 eV/Å is left on its top image, or if an atom jumps over 2.2 Å between images. In a larger cell BFGS relaxes each form and saddle to 0.01 eV/Å or for 110 steps, with a saddle kept from moving along its unstable mode, or along its band if none is found. It counts as lost there if its fastest atom's distance to one of its 4 nearest neighbours changes by over 0.3 Å. Any band still running 120 minutes into the search is stopped, and so is any relaxation at 180 minutes. Fixed settings of the denser bands in PET-OMat: up to 12 hops that still have no saddle, and may decide the easiest path or the barrier that was asked for, get such bands from two starts, and keep the lower. Those have 7 to 35 images between their ends, whatever number the run has set, and springs of 5 eV/Å². FIRE moves them whole for up to 250 steps, and only then do their top images climb, by BFGS. They are given up 220 minutes into the search, and in this potential the search's other two limits on time are 180 minutes longer than usual. Within one search, any second potential only recalculates the energies, with no atom moved, and its figures aren't given here.", "The remaining notes are on the crystal's structure and ground state.", "Another structure of this formula, one built by analogy with a form of SrUO₄, in space group Pbcm, lies 9 meV per atom below the crystal.", "Without a U, the gap in r²SCAN of a compound with moments on an open d shell can be several times too narrow."]}, "run_times": {"this_calculation": ["The learned potential PET-OMat, relaxations and nudged elastic bands for an interstitial's hops, then single points of the smaller cell in MACE-MPA-0 (73 atoms, at least 7 paths, minima and saddles relaxed again with 289 atoms): 4.0 h on 16 vCPUs (AMD EPYC)."]}}